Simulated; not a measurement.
{"formula": "Y2Ni3PdGe4", "space_group": "P-4m2", "property": "orbital make-up of the electronic states", "method": {"name": "r²SCAN, with Löwdin's projections of the states", "program": "our DFT code", "known_error": "In our tests on 61 crystals, our DFT code and VASP agreed within 0.05 eV on a centre and 1 point on a share nine times in ten, but another choice of orbitals often changes a share by 10 to 60% of itself, and typically moves a centre by 0.1 eV, or by 0.3 for an early metal's d and 0.7 for a metal's p."}, "notes": ["Our DFT code projects the states on free atoms' orbitals, made orthogonal by Löwdin's method, and our own script averages over energy, so counts and shares are approximate.", "A shell's centre is the mean energy of the middle 80% of its filled states, over all its element's atoms, and its marks are the means around their 10% and 90% points. Its count includes its share of the bonds, so a formally empty shell has one too.", "Energies are from the Fermi level, and states are counted down to −12 eV, or −17 for Y 4d, Ge 4s and Ge 4p. A shell may have gaps between its marks, so its centre is a mean and needn't be a level. Weight in a distant band can pull a mark far out, and the centre too.", "Densities of states are of both spins, and are converged to about 5%, except beside narrow peaks and in dips. Those at the Fermi level are averaged over about 0.1 eV, so beside a steep edge they take in its tail.", "The rest of the states lies in shells that aren't named, such as most elements' outer s, or in no orbital, as between the atoms. Most metals' empty p shells aren't projected on, so their neighbours' counts and shares take in part of that weight.", "The d shell of Y is wide enough to take in part of the neighbours' states, so its weight in the filled states and at the Fermi level can be too high."], "structure": {"cell": {"a": 4.094, "c": 9.725}, "sites": [["Y", "2g", 0, 0.5, 0.2552], ["Ni", "1a", 0, 0, 0], ["Ni", "2g", 0, 0.5, 0.6206], ["Pd", "1b", 0.5, 0.5, 0], ["Ge", "1c", 0.5, 0.5, 0.5], ["Ge", "1d", 0, 0, 0.5], ["Ge", "2g", 0, 0.5, 0.8591]], "relaxed_in": "r²SCAN", "starting_structure": "a calculated one from the Alexandria database"}, "values": {"filled_shells": {"Y 4d": {"electrons_per_atom": 2.1, "centre_eV": -2.78, "lower_mark_eV": -8.3, "upper_mark_eV": -0.4}, "Ni 3d": {"electrons_per_atom": 8.9, "centre_eV": -2.21, "lower_mark_eV": -3.8, "upper_mark_eV": -1.0}, "Pd 4d": {"electrons_per_atom": 9.2, "centre_eV": -3.85, "lower_mark_eV": -5.3, "upper_mark_eV": -1.9}, "Ge 4s": {"electrons_per_atom": 1.4, "centre_eV": -9.26, "lower_mark_eV": -11.2, "upper_mark_eV": -4.4}, "Ge 4p": {"electrons_per_atom": 3.0, "centre_eV": -3.57, "lower_mark_eV": -6.5, "upper_mark_eV": -0.8}}, "states_at_the_fermi_level_per_eV_per_atom": 0.52, "mean_states_per_eV_per_atom_in_ranges_from_the_fermi_level": {"−1.5 to 0 eV": 0.66, "−0.3 to 0 eV": 0.58, "0 to 0.3 eV": 0.46, "0 to 1.5 eV": 0.36}, "shares_at_the_fermi_level_percent": {"Ni 3d": 35, "Ge 4p": 26, "Y 4d": 23, "Pd 4d": 8, "Ge 4s": 3, "the rest": 5}, "states_at_the_fermi_level_per_eV_per_atom_of_its_element": {"Y 4d": 0.61, "Ni 3d": 0.6, "Pd 4d": 0.4, "Ge 4s": 0.039, "Ge 4p": 0.34}}, "ground_state": {"method": "r²SCAN", "program": "our DFT code", "energy_above_hull_meV_per_atom": 7, "magnetic_order": "none"}, "notes_on_the_results": {"notes": ["Within 1.5 eV of the Fermi level the density of states, per eV and atom and averaged over about 0.1 eV, is highest (1.25) at the lower end of that range. Within 1.5 eV of the Fermi level it is lowest (0.26) at +1.40 eV."]}, "run_times": {"this_property": ["Our DFT code, r²SCAN single point with density of states (10 atoms, 324 k-points, 1,792-point k-mesh for the density of states): 33 s on 16 vCPUs (AMD EPYC)."]}}